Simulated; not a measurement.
{"material": "Si₀.₀₃₁₂₅Ge₀.₉₆₈₇₅/Si₀.₃₇₅Ge₀.₆₂₅ on Si₀.₀₃₁₂₅Ge₀.₉₆₈₇₅(001)", "family": "junctions of silicon, germanium and tin", "design": {"substrate": "Si0.03125Ge0.96875", "face": "001", "first": "Si0.03125Ge0.96875", "second": "Si0.375Ge0.625"}, "junction": "Si₀.₀₃₁₂₅Ge₀.₉₆₈₇₅/Si₀.₃₇₅Ge₀.₆₂₅ on Si₀.₀₃₁₂₅Ge₀.₉₆₈₇₅(001)", "substrate": "Si0.03125Ge0.96875", "face": "001", "method": "VASP. Each layer is strained to the substrate's lattice and relaxed in r²SCAN+rVV10. Its band edges are HSE06's, plus the shift that spin–orbit coupling gives the valence edge in r²SCAN. A superlattice of the two, relaxed in r²SCAN, lines them up. An alloy's conduction edge is the centre of its lowest unfolded valley. Its valence edge comes from the centre of its cell's three top levels, split again by the standard three-band formula, with its parents' calculated splitting under this strain and the cell's own strength of spin–orbit coupling.", "check_against_measurements": {"summary": "Against 19 measured junctions on (001), the barrier for holes missed by 0.10 eV on average, which passed narrowly. Most were measured by only one laboratory each, 17 have pure silicon as one side, and only three differ in tin, by up to 10%. The four barriers for electrons all join silicon to alloys with at most 35% germanium, so those in germanium-rich or tin alloys are unchecked, as are junctions of germanium with its tin alloys, the (110) face and the gaps.", "properties": {"barrier for holes": {"bar": "met", "least_change_taken_as_resolved": "0.2 eV"}, "barrier for electrons": {"bar": "missed, with only four measured junctions against the six needed, though those were 0.05 eV off on average", "least_change_taken_as_resolved": "0.2 eV"}}}, "limits": "The atoms are at rest and the interfaces abrupt. Each layer is taken as coherent and uniform, whether or not it could be grown so. This method's gaps are mostly too small, by up to about 0.3 eV in cubic III–V compounds, 0.5 in cubic II–VI ones and 0.9 in ZnO, so it can close a narrow gap that is really open. Against the centre of the top levels in cells of 256 atoms, in r²SCAN without spin–orbit coupling, an alloy's valence edge was mostly within 0.04 eV, but up to 0.12 too low in alloys of very unlike anions, whose highest, partly localised level lay up to 0.18 above it. The small cell also mixes the valleys, so the conduction edge can lie 0.3 eV above the cell's lowest level, and is then uncertain by about 0.1.", "definition": "A barrier is the step in energy that a carrier meets in passing from the first layer into the second, as the mean of the superlattice's two interfaces. For electrons it is the second layer's conduction edge less the first's, and for holes the first layer's valence edge less the second's.", "barriers_eV": {"HSE06": {"electrons": -0.21, "holes": 0.143}, "HSE06 with spin–orbit coupling": {"electrons": -0.21, "holes": 0.203}}, "alignment_as_calculated": "of type II, with electrons in the second layer and holes in the first, whose edges lie 0.54 eV apart", "first_layer": {"material": "Si0.03125Ge0.96875", "cell": "one special quasirandom structure of 32 atoms", "unstrained_a_by_Vegards_law_A": 5.643, "mean_strain_in_plane_percent": 0.0, "strain_along_growth_axis_percent": -0.01, "mean_tensile_stress_in_plane_GPa": -0.0, "mean_bond_lengths_A": {"Ge–Ge": 2.446, "Si–Ge": 2.408}, "band_gap_eV": {"HSE06": 0.839, "HSE06 with spin–orbit coupling": 0.746}, "HSE06_valleys_above_conduction_edge_eV": {"L": [0.0, 0.0, 0.0, 0.0], "Γ": [0.15], "Δ": [0.21, 0.21, 0.2], "X": [0.38, 0.38, 0.37]}, "splitting_of_top_two_valence_bands_from_its_parents_under_this_strain_eV": 0.0, "small_cells_own_highest_level_above_the_valence_edge_eV": 0.0, "structure_before_relaxing": {"cell_A": [[7.98, 0.0, 0.0], [0.0, 7.98, 0.0], [0.0, 0.0, 11.286]], "symbols": ["Si", "Ge", "Ge", "Ge", "Ge", "Ge", "Ge", "Ge", "Ge", "Ge", "Ge", "Ge", "Ge", "Ge", "Ge", "Ge", "Ge", "Ge", "Ge", "Ge", "Ge", "Ge", "Ge", "Ge", "Ge", "Ge", "Ge", "Ge", "Ge", "Ge", "Ge", "Ge"], "positions_A": [[0.0, 0.0, 0.705], [1.995, 0.0, 2.116], [1.995, 1.995, 3.527], [0.0, 1.995, 4.938], [0.0, 0.0, 6.348], [1.995, 0.0, 7.759], [1.995, 1.995, 9.17], [0.0, 1.995, 10.581], [0.0, 3.99, 0.705], [1.995, 3.99, 2.116], [1.995, 5.985, 3.527], [0.0, 5.985, 4.938], [0.0, 3.99, 6.348], [1.995, 3.99, 7.759], [1.995, 5.985, 9.17], [0.0, 5.985, 10.581], [3.99, 0.0, 0.705], [5.985, 0.0, 2.116], [5.985, 1.995, 3.527], [3.99, 1.995, 4.938], [3.99, 0.0, 6.348], [5.985, 0.0, 7.759], [5.985, 1.995, 9.17], [3.99, 1.995, 10.581], [3.99, 3.99, 0.705], [5.985, 3.99, 2.116], [5.985, 5.985, 3.527], [3.99, 5.985, 4.938], [3.99, 3.99, 6.348], [5.985, 3.99, 7.759], [5.985, 5.985, 9.17], [3.99, 5.985, 10.581]]}, "structure_after_relaxing": {"cell_A": [[7.98, 0.0, 0.0], [0.0, 7.98, 0.0], [0.0, 0.0, 11.285]], "symbols": ["Si", "Ge", "Ge", "Ge", "Ge", "Ge", "Ge", "Ge", "Ge", "Ge", "Ge", "Ge", "Ge", "Ge", "Ge", "Ge", "Ge", "Ge", "Ge", "Ge", "Ge", "Ge", "Ge", "Ge", "Ge", "Ge", "Ge", "Ge", "Ge", "Ge", "Ge", "Ge"], "positions_A": [[0.0, -0.0, 0.706], [1.967, -0.0, 2.095], [1.991, 1.991, 3.522], [-0.0, 1.995, 4.938], [0.0, 0.0, 6.348], [1.995, 0.0, 7.758], [1.99, 1.991, 9.174], [-0.0, 1.967, 10.602], [0.0, 3.99, 0.707], [1.995, 3.99, 2.118], [1.991, 5.99, 3.522], [-0.0, 5.986, 4.938], [0.0, 3.99, 6.347], [1.989, 3.99, 7.764], [1.99, 5.99, 9.174], [0.0, 6.013, 10.602], [3.99, -0.0, 0.705], [6.013, 0.0, 2.095], [5.99, 1.991, 3.522], [3.99, 1.989, 4.932], [3.99, 0.0, 6.349], [5.985, -0.0, 7.758], [5.99, 1.991, 9.174], [3.99, 1.995, 10.578], [3.99, 3.99, 0.706], [5.986, 3.99, 2.118], [5.99, 5.99, 3.522], [3.99, 5.991, 4.932], [3.99, 3.99, 6.348], [5.991, 3.99, 7.764], [5.99, 5.99, 9.174], [3.99, 5.986, 10.578]]}}, "second_layer": {"material": "Si0.375Ge0.625", "cell": "one special quasirandom structure of 32 atoms", "unstrained_a_by_Vegards_law_A": 5.568, "mean_strain_in_plane_percent": 1.35, "strain_along_growth_axis_percent": -1.21, "mean_tensile_stress_in_plane_GPa": 2.3, "mean_bond_lengths_A": {"Ge–Ge": 2.453, "Si–Ge": 2.412, "Si–Si": 2.379}, "band_gap_eV": {"HSE06": 0.772, "HSE06 with spin–orbit coupling": 0.74}, "HSE06_valleys_above_conduction_edge_eV": {"Δ": [0.27, 0.27, 0.0], "X": [0.37, 0.37, 0.13], "L": [0.33, 0.31, 0.33, 0.33], "Γ": [1.03]}, "splitting_of_top_two_valence_bands_from_its_parents_under_this_strain_eV": 0.141, "small_cells_own_highest_level_above_the_valence_edge_eV": 0.001, "structure_before_relaxing": {"cell_A": [[7.98, 0.0, 0.0], [0.0, 7.98, 0.0], [0.0, 0.0, 10.997]], "symbols": ["Si", "Ge", "Ge", "Ge", "Ge", "Ge", "Si", "Ge", "Si", "Ge", "Si", "Ge", "Ge", "Ge", "Ge", "Ge", "Si", "Si", "Si", "Ge", "Ge", "Ge", "Ge", "Si", "Si", "Ge", "Ge", "Si", "Ge", "Si", "Ge", "Si"], "positions_A": [[0.0, 0.0, 0.687], [1.995, 0.0, 2.062], [1.995, 1.995, 3.437], [0.0, 1.995, 4.811], [0.0, 0.0, 6.186], [1.995, 0.0, 7.56], [1.995, 1.995, 8.935], [0.0, 1.995, 10.31], [0.0, 3.99, 0.687], [1.995, 3.99, 2.062], [1.995, 5.985, 3.437], [0.0, 5.985, 4.811], [0.0, 3.99, 6.186], [1.995, 3.99, 7.56], [1.995, 5.985, 8.935], [0.0, 5.985, 10.31], [3.99, 0.0, 0.687], [5.985, 0.0, 2.062], [5.985, 1.995, 3.437], [3.99, 1.995, 4.811], [3.99, 0.0, 6.186], [5.985, 0.0, 7.56], [5.985, 1.995, 8.935], [3.99, 1.995, 10.31], [3.99, 3.99, 0.687], [5.985, 3.99, 2.062], [5.985, 5.985, 3.437], [3.99, 5.985, 4.811], [3.99, 3.99, 6.186], [5.985, 3.99, 7.56], [5.985, 5.985, 8.935], [3.99, 5.985, 10.31]]}, "structure_after_relaxing": {"cell_A": [[7.98, 0.0, 0.0], [0.0, 7.98, 0.0], [0.0, 0.0, 11.001]], "symbols": ["Si", "Ge", "Ge", "Ge", "Ge", "Ge", "Si", "Ge", "Si", "Ge", "Si", "Ge", "Ge", "Ge", "Ge", "Ge", "Si", "Si", "Si", "Ge", "Ge", "Ge", "Ge", "Si", "Si", "Ge", "Ge", "Si", "Ge", "Si", "Ge", "Si"], "positions_A": [[-0.025, 0.001, 0.714], [2.007, -0.031, 2.036], [1.999, 1.999, 3.416], [-0.035, 1.995, 4.781], [0.004, 0.003, 6.196], [2.009, 0.027, 7.598], [2.026, 1.992, 8.983], [0.024, 1.996, 10.341], [0.003, 3.99, 0.7], [2.007, 4.022, 2.035], [2.025, 5.982, 3.436], [0.023, 5.984, 4.787], [-0.027, 3.986, 6.213], [2.009, 3.963, 7.597], [2.022, 5.988, 8.992], [-0.014, 5.985, 10.366], [4.016, 0.004, 0.666], [5.974, 0.026, 2.029], [5.981, 1.969, 3.386], [4.026, 1.995, 4.778], [3.986, -0.024, 6.158], [5.972, -0.008, 7.575], [5.954, 2.024, 8.954], [3.969, 1.997, 10.34], [3.986, 3.987, 0.651], [5.974, 3.963, 2.028], [5.955, 6.012, 3.409], [3.969, 5.985, 4.784], [4.018, 4.014, 6.174], [5.972, 3.998, 7.574], [5.956, 5.956, 8.961], [4.002, 5.985, 10.362]]}}, "superlattice_before_relaxing": {"cell_A": [[7.98, 0.0, 0.0], [0.0, 7.98, 0.0], [0.0, 0.0, 33.43]], "symbols": ["Si", "Ge", "Ge", "Ge", "Ge", "Ge", "Ge", "Ge", "Ge", "Ge", "Ge", "Ge", "Ge", "Ge", "Ge", "Ge", "Ge", "Ge", "Ge", "Ge", "Ge", "Ge", "Ge", "Ge", "Ge", "Ge", "Ge", "Ge", "Ge", "Ge", "Ge", "Ge", "Si", "Ge", "Ge", "Ge", "Ge", "Ge", "Ge", "Ge", "Ge", "Ge", "Ge", "Ge", "Ge", "Ge", "Ge", "Ge", "Si", "Ge", "Ge", "Ge", "Ge", "Ge", "Si", "Ge", "Si", "Ge", "Si", "Ge", "Ge", "Ge", "Ge", "Ge", "Si", "Si", "Si", "Ge", "Ge", "Ge", "Ge", "Si", "Si", "Ge", "Ge", "Si", "Ge", "Si", "Ge", "Si", "Si", "Ge", "Ge", "Ge", "Si", "Ge", "Si", "Ge", "Si", "Si", "Si", "Ge", "Si", "Ge", "Ge", "Si"], "positions_A": [[0.0, 0.0, 0.706], [1.967, 7.98, 2.095], [1.991, 1.991, 3.522], [0.0, 1.995, 4.938], [0.0, 0.0, 6.348], [1.995, 0.0, 7.758], [1.99, 1.991, 9.174], [7.98, 1.967, 10.602], [0.0, 3.99, 0.707], [1.995, 3.99, 2.118], [1.991, 5.99, 3.522], [7.98, 5.986, 4.938], [0.0, 3.99, 6.347], [1.989, 3.99, 7.764], [1.99, 5.99, 9.174], [0.0, 6.013, 10.602], [3.99, 0.0, 0.705], [6.013, 0.0, 2.095], [5.99, 1.991, 3.522], [3.99, 1.989, 4.932], [3.99, 0.0, 6.349], [5.985, 7.98, 7.758], [5.99, 1.991, 9.174], [3.99, 1.995, 10.578], [3.99, 3.99, 0.706], [5.986, 3.99, 2.118], [5.99, 5.99, 3.522], [3.99, 5.991, 4.932], [3.99, 3.99, 6.348], [5.991, 3.99, 7.764], [5.99, 5.99, 9.174], [3.99, 5.986, 10.578], [0.0, 0.0, 11.991], [1.967, 7.98, 13.38], [1.991, 1.991, 14.807], [0.0, 1.995, 16.223], [0.0, 3.99, 11.992], [1.995, 3.99, 13.403], [1.991, 5.99, 14.807], [7.98, 5.986, 16.223], [3.99, 0.0, 11.99], [6.013, 0.0, 13.38], [5.99, 1.991, 14.807], [3.99, 1.989, 16.217], [3.99, 3.99, 11.991], [5.986, 3.99, 13.403], [5.99, 5.99, 14.807], [3.99, 5.991, 16.217], [7.956, 0.001, 17.642], [2.007, 7.949, 18.964], [1.999, 1.999, 20.344], [7.945, 1.995, 21.709], [0.004, 0.003, 23.124], [2.009, 0.027, 24.526], [2.026, 1.992, 25.911], [0.024, 1.996, 27.269], [0.003, 3.99, 17.628], [2.007, 4.022, 18.963], [2.025, 5.982, 20.364], [0.023, 5.984, 21.715], [7.954, 3.986, 23.141], [2.009, 3.963, 24.525], [2.022, 5.988, 25.92], [7.967, 5.985, 27.294], [4.016, 0.004, 17.594], [5.974, 0.026, 18.957], [5.981, 1.969, 20.314], [4.026, 1.995, 21.706], [3.986, 7.956, 23.086], [5.972, 7.972, 24.503], [5.954, 2.024, 25.882], [3.969, 1.997, 27.268], [3.986, 3.987, 17.579], [5.974, 3.963, 18.956], [5.955, 6.012, 20.337], [3.969, 5.985, 21.712], [4.018, 4.014, 23.102], [5.972, 3.998, 24.502], [5.956, 5.956, 25.889], [4.002, 5.985, 27.29], [7.956, 0.001, 28.644], [2.007, 7.949, 29.965], [1.999, 1.999, 31.345], [7.945, 1.995, 32.71], [0.003, 3.99, 28.629], [2.007, 4.022, 29.964], [2.025, 5.982, 31.366], [0.023, 5.984, 32.716], [4.016, 0.004, 28.595], [5.974, 0.026, 29.958], [5.981, 1.969, 31.316], [4.026, 1.995, 32.708], [3.986, 3.987, 28.581], [5.974, 3.963, 29.958], [5.955, 6.012, 31.338], [3.969, 5.985, 32.713]]}, "superlattice_after_relaxing": {"cell_A": [[7.98, 0.0, 0.0], [0.0, 7.98, 0.0], [0.0, 0.0, 33.43]], "symbols": ["Si", "Ge", "Ge", "Ge", "Ge", "Ge", "Ge", "Ge", "Ge", "Ge", "Ge", "Ge", "Ge", "Ge", "Ge", "Ge", "Ge", "Ge", "Ge", "Ge", "Ge", "Ge", "Ge", "Ge", "Ge", "Ge", "Ge", "Ge", "Ge", "Ge", "Ge", "Ge", "Si", "Ge", "Ge", "Ge", "Ge", "Ge", "Ge", "Ge", "Ge", "Ge", "Ge", "Ge", "Ge", "Ge", "Ge", "Ge", "Si", "Ge", "Ge", "Ge", "Ge", "Ge", "Si", "Ge", "Si", "Ge", "Si", "Ge", "Ge", "Ge", "Ge", "Ge", "Si", "Si", "Si", "Ge", "Ge", "Ge", "Ge", "Si", "Si", "Ge", "Ge", "Si", "Ge", "Si", "Ge", "Si", "Si", "Ge", "Ge", "Ge", "Si", "Ge", "Si", "Ge", "Si", "Si", "Si", "Ge", "Si", "Ge", "Ge", "Si"], "positions_A": [[-0.002, -0.003, 0.695], [1.968, 7.981, 2.075], [1.993, 1.991, 3.504], [-0.002, 1.996, 4.922], [0.0, 0.001, 6.341], [1.994, 0.001, 7.757], [1.99, 1.991, 9.178], [7.981, 1.968, 10.608], [-0.007, 3.991, 0.687], [1.998, 3.988, 2.09], [1.99, 5.989, 3.503], [7.982, 5.984, 4.929], [-0.0, 3.988, 6.343], [1.99, 3.989, 7.764], [1.99, 5.989, 9.178], [-0.0, 6.013, 10.609], [3.99, -0.026, 0.683], [6.011, -0.011, 2.077], [5.986, 1.99, 3.499], [3.99, 1.992, 4.921], [3.989, 0.0, 6.342], [5.985, 7.98, 7.757], [5.989, 1.991, 9.179], [3.989, 1.995, 10.586], [3.996, 4.015, 0.67], [5.981, 4.0, 2.101], [5.989, 5.99, 3.516], [3.988, 5.988, 4.923], [3.989, 3.99, 6.344], [5.99, 3.99, 7.764], [5.99, 5.989, 9.179], [3.99, 5.985, 10.587], [0.0, 0.001, 11.997], [1.965, 7.98, 13.388], [1.987, 1.983, 14.824], [0.002, 1.99, 16.258], [0.001, 3.99, 12.001], [1.993, 3.991, 13.423], [1.989, 5.998, 14.829], [7.971, 5.992, 16.247], [3.99, 0.001, 11.999], [6.015, 0.003, 13.387], [5.994, 1.989, 14.825], [3.989, 1.983, 16.237], [3.989, 3.99, 12.003], [5.987, 3.988, 13.415], [5.992, 5.992, 14.812], [4.0, 5.998, 16.234], [7.957, -0.006, 17.624], [2.0, 7.949, 18.957], [1.996, 2.002, 20.33], [7.945, 1.996, 21.703], [0.005, 0.004, 23.122], [2.01, 0.029, 24.528], [2.027, 1.993, 25.915], [0.024, 1.997, 27.273], [0.0, 3.998, 17.596], [2.002, 4.023, 18.94], [2.023, 5.979, 20.354], [0.026, 5.983, 21.714], [7.954, 3.986, 23.14], [2.01, 3.963, 24.526], [2.022, 5.988, 25.923], [7.966, 5.984, 27.299], [4.016, -0.0, 17.613], [5.984, 0.019, 18.949], [5.984, 1.971, 20.299], [4.026, 1.996, 21.695], [3.985, 7.957, 23.08], [5.971, 7.971, 24.503], [5.953, 2.024, 25.885], [3.969, 1.999, 27.273], [3.992, 3.992, 17.574], [5.981, 3.97, 18.941], [5.959, 6.011, 20.334], [3.968, 5.983, 21.704], [4.018, 4.014, 23.1], [5.972, 3.998, 24.502], [5.956, 5.955, 25.894], [4.002, 5.983, 27.297], [7.955, 0.002, 28.646], [2.008, 7.949, 29.963], [1.997, 1.988, 31.353], [7.948, 1.963, 32.731], [0.004, 3.989, 28.638], [2.005, 4.022, 29.981], [2.024, 5.993, 31.374], [0.021, 6.015, 32.727], [4.017, 0.005, 28.598], [5.974, 0.027, 29.962], [5.983, 1.964, 31.33], [4.022, 1.987, 32.719], [3.986, 3.986, 28.594], [5.976, 3.961, 29.971], [5.955, 6.017, 31.344], [3.97, 5.992, 32.718]]}, "run_times": ["r²SCAN+rVV10 relaxation of a strained layer in VASP, 2 runs (32 atoms): 1,172 to 1,762 s each on 16 vCPUs (AMD EPYC, Intel Xeon).", "r²SCAN and HSE06 levels of a strained layer in VASP, 2 runs (32 atoms): 2,063 to 2,832 s each on 16 vCPUs (AMD EPYC, Intel Xeon).", "r²SCAN levels of a strained layer, without and with spin–orbit coupling, in VASP, 2 runs (32 atoms): 666 to 723 s each on 16 vCPUs (AMD EPYC, Intel Xeon).", "r²SCAN relaxation of the superlattice in VASP (96 atoms): 713 s on 60 vCPUs (AMD EPYC)."]}